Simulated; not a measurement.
{"formula": "MgCu2Al", "space_group": "Fm-3m", "property": "orbital make-up of the electronic states", "method": {"name": "r²SCAN, with Löwdin's projections of the states", "program": "our DFT code", "known_error": "In our tests on 61 crystals, our DFT code and VASP agreed within 0.05 eV on a centre and 1 point on a share nine times in ten, but another choice of orbitals often changes a share by 10 to 60% of itself, and typically moves a centre by 0.1 eV, or by 0.3 for an early metal's d and 0.7 for a metal's p."}, "notes": ["Our DFT code projects the states on free atoms' orbitals, made orthogonal by Löwdin's method, and our own script averages over energy, so counts and shares are approximate.", "A shell's centre is the mean energy of the middle 80% of its filled states, over all its element's atoms, and its marks are the means around their 10% and 90% points. Its count includes its share of the bonds, so a formally empty shell has one too.", "Energies are from the Fermi level, and states are counted down to −12 eV, or −17 for Al 3p. A shell may have gaps between its marks, so its centre is a mean and needn't be a level. Weight in a distant band can pull a mark far out, and the centre too.", "Densities of states are of both spins, and are converged to about 5%, except beside narrow peaks and in dips. Those at the Fermi level are averaged over about 0.1 eV, so beside a steep edge they take in its tail."], "caution": "Some of these results are doubtful; see the notes after them.", "structure": {"cell": {"a": 6.043}, "sites": [["Mg", "4a", 0, 0, 0], ["Cu", "8c", 0.25, 0.25, 0.25], ["Al", "4b", 0.5, 0.5, 0.5]], "relaxed_in": "r²SCAN", "starting_structure": "a calculated one from the Alexandria database"}, "values": {"filled_shells": {"Cu 3d": {"electrons_per_atom": 9.8, "centre_eV": -3.77, "lower_mark_eV": -4.6, "upper_mark_eV": -2.9}, "Al 3p": {"electrons_per_atom": 3.2, "centre_eV": -3.49, "lower_mark_eV": -6.8, "upper_mark_eV": -0.7}}, "states_at_the_fermi_level_per_eV_per_atom": 0.22, "mean_states_per_eV_per_atom_in_ranges_from_the_fermi_level": {"−1.5 to 0 eV": 0.27, "−0.3 to 0 eV": 0.22, "0 to 0.3 eV": 0.22, "0 to 1.5 eV": 0.23}, "shares_at_the_fermi_level_percent": {"Al 3p": 46, "Cu 3d": 14, "the rest": 41}, "states_at_the_fermi_level_per_eV_per_atom_of_its_element": {"Cu 3d": 0.06, "Al 3p": 0.39}}, "ground_state": {"method": "r²SCAN", "program": "our DFT code", "energy_above_hull_meV_per_atom": 53, "magnetic_order": "none"}, "notes_on_the_results": {"notes": ["Within 1.5 eV of the Fermi level the density of states, per eV and atom and averaged over about 0.1 eV, is highest (0.34) at the lower end of that range. Within 1.5 eV of the Fermi level it is lowest (0.22) at the Fermi level.", "The rest of the states lies in shells that aren't named, such as most elements' outer s, or in no orbital, as between the atoms. At the Fermi level it is so large that the named shells are a poor description. Most metals' empty p shells aren't projected on, so their neighbours' counts and shares take in part of that weight."]}, "run_times": {"this_property": ["Our DFT code, r²SCAN single point with density of states (4 atoms, 10×10×10 k-mesh, 19×19×19 k-mesh for the density of states): 11 s on 4 vCPUs (AMD EPYC)."]}}